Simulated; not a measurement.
{"formula": "KBiHgBr6", "space_group": "P312", "property": "relaxed structure and formation energy", "method": {"name": "r²SCAN+rVV10", "program": "dft"}, "notes": ["A learned potential took the relaxation's first steps, and DFT finished it. No distortion of lower symmetry was looked for, except any that an order of spins or orbitals brings, so the crystal may be unstable against one.", "The values with spin–orbit coupling rest on a further run, with no atom moved. All the others leave it out. In our tests on four compounds of Pb, formation energies lay 0.12 eV per atom below measured enthalpies on average without the coupling, and 0.03 below with it.", "The hull is built from a list of measured and predicted phases of these elements, in the same method. Most of those were relaxed by a learned potential and then loosely by DFT, which in a few left the potential's cell as it was.", "Without spin–orbit coupling, which lowers free atoms of Tl, Pb, Bi and Po, the cohesive energy is too high.", "Our list of phases has no other structure of this formula, so none was compared.", "With spin–orbit coupling a gap in r²SCAN+rVV10 is usually too narrow, so it needn't be nearer the real one than the gap without."], "caution": "Some of these results are doubtful; see the notes after them.", "structure": {"cell": {"a": 7.299, "c": 6.891}, "sites": [["K", "1a", 0, 0, 0], ["Bi", "1d", "1/3", "2/3", 0.5], ["Hg", "1f", "2/3", "1/3", 0.5], ["Br", "6l", 0.3712, 0.0056, 0.7395]], "relaxed_in": "r²SCAN+rVV10", "before_relaxation": {"source": "a calculated one from the Alexandria database", "space_group": "P312", "cell": {"a": 7.433, "c": 7.271}, "sites": [["K", "1a", 0, 0, 0], ["Bi", "1d", "1/3", "2/3", 0.5], ["Hg", "1f", "2/3", "1/3", 0.5], ["Br", "6l", 0.3712, 0.0029, 0.7285]]}}, "values": {"formation_energy_eV_per_atom": -0.97, "energy_above_hull_meV_per_atom": 36, "cohesive_energy_eV_per_atom": 2.43, "band_gap_eV": 2.72, "gap_is_direct": false, "least_direct_gap_eV": 2.88, "density_g_per_cm3": 4.85, "volume_Å3_per_atom": 35.33, "magnetic_order": "none", "formation_energy_with_spin_orbit_eV_per_atom": -0.923, "band_gap_with_spin_orbit_eV": 2.59, "least_direct_gap_with_spin_orbit_eV": 2.61, "dimensions_of_bonding": 3, "is_polar": false, "nearest_neighbours_Å": {"Hg–Br": 2.82, "Bi–Br": 2.87, "K–Br": 3.23}, "neighbours": {"K": "6 Br at 3.23 Å [KBr₆ octahedron]", "Bi": "6 Br at 2.87 Å [BiBr₆ octahedron, angles 83 to 97°]", "Hg": "6 Br at 2.82 Å [HgBr₆ octahedron, angles 85 to 97°]", "Br": "1 Hg at 2.82 Å, 1 Bi at 2.87 Å (Hg–Br–Bi 96°) and 1 K at 3.23 Å"}, "lowest_mixture_of_other_formulas": [{"formula": "K2BiBr5", "space_group": "Pnma", "share_of_atoms": 0.444, "formation_energy_eV_per_atom": -1.449, "structure_is_by_analogy": true}, {"formula": "HgBr2", "space_group": "Cmc2_1", "share_of_atoms": 0.333, "formation_energy_eV_per_atom": -0.542, "structure_is_from": "the Materials Project"}, {"formula": "BiBr3", "space_group": "C2/m", "share_of_atoms": 0.222, "formation_energy_eV_per_atom": -0.814, "structure_is_from": "the Materials Project"}], "energy_above_that_mixture_meV_per_atom": 36}, "notes_on_the_results": {"notes": ["Through its 6 Br, Bi shares edges with 3 Hg. Through its 6 Br, Hg shares edges with 3 Bi. That count leaves out K.", "The formation energy is relative to bcc K, rhombohedral Bi, solid Hg and solid Br₂.", "No moments survive from a start with parallel spins.", "The band gap is indirect, from A to Γ. The least direct gap lies at Γ.", "Spin–orbit coupling narrows the gap in r²SCAN+rVV10 little, if at all. In our tests on such compounds of Pb, Bi or Po, that gap was typically 20 to 30% narrower than HSE06's, which may itself be too wide."], "on_the_method": {"known_error": "On compounds with a large volume per atom in our tests, it missed measured formation enthalpies by 0.06 eV per atom and volumes by 1.7% on average. Its competing phases and elements may have used any of our builds. Put on one zero, their energies agreed within 0.13 meV per atom in nine of ten, but about one magnetic run in fifty ended in another state."}}, "run_times": {"relaxation_and_ground_state": ["The learned potential PET-MAD, first guess at the structure, which DFT may not use (9 atoms): 11 s on 4 vCPUs (AMD EPYC).", "r²SCAN+rVV10 single point, 2 runs (9 atoms): 10 s (3×3×3 k-mesh) and 37 s (36 k-points, spin-polarised) on 4 vCPUs (Intel Xeon).", "r²SCAN+rVV10 relaxation (9 atoms, 36 k-points, 7 steps): 45 s on 4 vCPUs (Intel Xeon).", "r²SCAN+rVV10 relaxation (9 atoms, 150 k-points, 2 steps): 10 s on 16 vCPUs (Intel Xeon).", "r²SCAN+rVV10 single point with band energies, 3 runs (9 atoms, 4×4×4 k-mesh): from 18 s (bands at 7 k-points) to 44 s (bands at 33 k-points) on 4 vCPUs (Intel Xeon), summing to 86 s.", "r²SCAN+rVV10+SOC single point with band energies, 2 runs (9 atoms, 3×3×3 k-mesh): 15 s (with a search for the band edges over many further k-points) and 16 s (bands at 10 k-points) on 16 vCPUs (Intel Xeon).", "Together these used 24 vCPU-minutes."]}}